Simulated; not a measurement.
{"material": "Ni2VAl", "space_group": "Fm-3m (225)", "method": "Plane-wave PAW DFT in our DFT code, on a perfect, fully ordered crystal, which may really be disordered, or stable only at another pressure or temperature. The main method, r²SCAN, relaxed it at 0 K within its space group, and searched its primitive cell for a lower electronic or magnetic state. Its Fermi surface is in r²SCAN, PBEsol, LAK (the meta-GGA of Lebeda, Aschebrock and Kümmel) and HSE06, all from that structure and any moments, with no further search. Spin–orbit coupling is left out unless it's named. The interpolated bands were cut into sheets at a row of energies, for a thermal mean at 295 K, and Chambers's formula was summed over the electrons' semiclassical orbits on them, without magnetic breakdown. Except in any section on phonons, the scattering isn't calculated. Every state is assumed to have either the same mean free path λ or the same relaxation time, whose size then cancels from the weak-field Hall coefficient.", "definitions": "The Hall tensor R is that of E = (R B) × J, and is negative for electrons. Its mean is a third of its trace. The Hall density is 1/|eR|, from that mean, and counts the carriers only for a single round pocket. ρλ is the resistivity times an equal path, and its mean is that of the mean conductivity. The Hall mobility is the size of the mean R over the mean resistivity, so in an anisotropic metal it mixes directions. It's left out where the anisotropy is extreme, or puts it above the mobility for every choice of axes. The ballistic conductance is per area of the named plane. x lies along a, y in the plane of a and b, and z at right angles to both.", "tests": "Our tests, as shares of a Hall tensor's largest component (or of 0.5e-10 m³/C, if that is more), for assumed scattering: in the main method, finer meshes and sheets moved about 4,000 metals' tensors at 0 K by a median 0.3%, about one in 100 by over 10%, and the worst by 56%. Our own sum over the triangles stands in for the orbits where the usual sheets failed, where ρλ differs over tenfold between directions, or where the tensors at 0 and 295 K lie very far apart. In PBEsol, VASP with BoltzTraP2 repeated 131 cells of up to 8 atoms within a median 2.5% for equal paths and 5% for equal times, though a tenth were over about 20% off, and the worst 73%. The finer settings moved the mean transverse magnetoresistance at 100 T nm by a median 0.3% of itself and up to 20%, where it's over 0.001%. HSE06's k-mesh is twice as coarse as the others', and neither it nor the phonons' meshes were tested.", "lab_check": "Our Hall coefficients missed their lab check, which was fixed beforehand for equal paths. In 15 nonmagnetic compounds at room temperature, two of them silicides and none an aluminide, the main method's differed from the measured ones by a median 59%, with one sign wrong, and 5 of 14 elements' signs were wrong too. For equal times the compounds' differed by 57%, with no sign wrong. With the phonons' own scattering they differed by 39%, with no sign wrong, in the 14 that gave a value. Most of the measurements are of films or were read off figures, and three doubtful ones were left out. Other studies of three of our worst misses, which we looked for only afterwards, differ from those used by up to tenfold and lie nearer to ours, so these figures may overstate our errors up to twofold.", "series": ["Crystals in Fm-3m with 1 Al, 2 Ni and 1 X in the primitive cell: Hall coefficients"], "doubts": ["Some of these results are doubtful; see the notes after them."], "with_the_phonons'_scattering": {"method": "The linearised Boltzmann equation was solved at 295 K, at each functional's own 0 K lattice and without spin–orbit coupling, with harmonic phonons and their couplings from density-functional perturbation theory. It leaves out thermal expansion, anharmonicity, defects and all other scattering. The mean free path is ρλ over the resistivity, averaged over three axes.", "no_result": {"r²SCAN": "Its harmonic phonons have imaginary modes, of up to 6.6i meV, beside which the scattering has no converged value.", "PBEsol": "Its harmonic phonons have imaginary modes, of up to 7.2i meV, beside which the scattering has no converged value.", "RPBE": "Its harmonic phonons have imaginary modes, of up to 5.9i meV, beside which the scattering has no converged value."}}, "Hall_coefficient_at_295_K_for_assumed_scattering_1e-10_m3_C": {"r²SCAN": {"equal_mean_free_paths": 2.29, "equal_relaxation_times": 1.05}, "PBEsol": {"equal_mean_free_paths": 1.37, "equal_relaxation_times": 0.088}, "LAK": {"equal_mean_free_paths": 2.56, "equal_relaxation_times": 1.23}, "HSE06": {"equal_mean_free_paths": 2.79, "equal_relaxation_times": 1.46}}, "its_mean_for_equal_paths": {"sign": "All 4 methods with a value have it positive, though they share that assumption.", "range_across_methods_1e-10_m3_C": 1.42, "as_percent_of_their_mean_size": 63.0}, "from_that_mean": {"r²SCAN": {"sign": "as of holes", "Hall_density_1e22_per_cm3": 2.73, "Hall_density_per_atom": 0.324, "Hall_mobility_for_each_nm_of_path_cm2_V_s": 2.05}, "PBEsol": {"sign": "as of holes", "Hall_density_1e22_per_cm3": 4.57, "Hall_density_per_atom": 0.543, "Hall_mobility_for_each_nm_of_path_cm2_V_s": 1.33}, "LAK": {"sign": "as of holes", "Hall_density_1e22_per_cm3": 2.43, "Hall_density_per_atom": 0.289, "Hall_mobility_for_each_nm_of_path_cm2_V_s": 2.3}, "HSE06": {"sign": "as of holes", "Hall_density_1e22_per_cm3": 2.24, "Hall_density_per_atom": 0.266, "Hall_mobility_for_each_nm_of_path_cm2_V_s": 2.4}}, "by_band_in_r²SCAN_for_equal_paths": {"about": "The bands near the Fermi level, upwards in energy, but for those with next to no part. Two that a screw axis sticks together on a face of the zone count as one.", "bands": [{"percent_of_the_conductivity": 59.2, "part_of_the_mean_Hall_coefficient_1e-10_m3_C": 4.4}, {"percent_of_the_conductivity": 39.5, "part_of_the_mean_Hall_coefficient_1e-10_m3_C": -1.87}, {"percent_of_the_conductivity": 1.3, "part_of_the_mean_Hall_coefficient_1e-10_m3_C": -0.247}]}, "magnetoresistance": {"about": "The rise of the resistivity in a field, in % and to no finer than 0.001, for equal paths. It depends only on the field times the path. A mean is over fields and currents along x, y and z. These values have no lab check.", "transverse_mean": {"r²SCAN": {"100 T nm": 0.6, "1000 T nm": 33.0}, "PBEsol": {"100 T nm": 0.66, "1000 T nm": 38.0}, "LAK": {"100 T nm": 0.53, "1000 T nm": 31.0}, "HSE06": {"100 T nm": 0.58, "1000 T nm": 33.0}}, "longitudinal_mean": {"r²SCAN": {"100 T nm": 0.24, "1000 T nm": 5.0}, "PBEsol": {"100 T nm": 0.26, "1000 T nm": 5.5}, "LAK": {"100 T nm": 0.22, "1000 T nm": 4.4}, "HSE06": {"100 T nm": 0.24, "1000 T nm": 4.5}}}, "Fermi_surface": {"r²SCAN": {"rho_lambda_1e-16_ohm_m2": 11.1, "mean_speed_1e5_m_s": 2.86, "ballistic_conductance_1e15_S_m2": {"(001)": 0.642, "(110)": 0.672, "(111)": 0.699}}, "PBEsol": {"rho_lambda_1e-16_ohm_m2": 10.3, "mean_speed_1e5_m_s": 2.62, "ballistic_conductance_1e15_S_m2": {"(001)": 0.7, "(110)": 0.729, "(111)": 0.75}}, "LAK": {"rho_lambda_1e-16_ohm_m2": 11.1, "mean_speed_1e5_m_s": 2.95, "ballistic_conductance_1e15_S_m2": {"(001)": 0.64, "(110)": 0.669, "(111)": 0.698}}, "HSE06": {"rho_lambda_1e-16_ohm_m2": 11.6, "mean_speed_1e5_m_s": 4.54, "ballistic_conductance_1e15_S_m2": {"(001)": 0.604, "(110)": 0.643, "(111)": 0.673}}}, "at_0_K": {"Hall_coefficient_1e-10_m3_C": {"r²SCAN": {"equal_mean_free_paths": 2.43, "equal_relaxation_times": 1.23}}, "largest_change_of_a_component_with_finer_meshes_and_sheets_in_r²SCAN": {"equal_mean_free_paths": {"1e-10_m3_C": 0.003, "percent_of_the_largest_component": 0.1}, "equal_relaxation_times": {"1e-10_m3_C": 0.004, "percent_of_the_largest_component": 0.4}}}, "copper_calculated_likewise": {"Hall_coefficient_at_295_K_1e-10_m3_C": {"with_the_phonons'_scattering": {"r²SCAN": -0.399, "PBEsol": -0.389, "RPBE": -0.477}, "equal_mean_free_paths": {"r²SCAN": -0.357, "PBEsol": -0.358, "LAK": -0.35, "HSE06": -0.375}, "equal_relaxation_times": {"r²SCAN": -0.452, "PBEsol": -0.453, "LAK": -0.444, "HSE06": -0.472}}, "transverse_magnetoresistance_at_100_T_nm_percent": {"r²SCAN": 0.027, "PBEsol": 0.027, "LAK": 0.027, "HSE06": 0.028}}, "structure_in_r²SCAN": {"conventional_cell": {"lengths_A": [5.7484, 5.7484, 5.7484], "angles_deg": [90.0, 90.0, 90.0]}, "primitive_vectors_A": [[0.0, 2.8742, 2.8742], [2.8742, 0.0, 2.8742], [2.8742, 2.8742, 0.0]], "fractional_sites": [["Al", 0.0, 0.0, 0.0], ["V", 0.5, 0.5, 0.5], ["Ni", 0.25, 0.25, 0.25], ["Ni", 0.75, 0.75, 0.75]]}, "notes_on_the_results": {"doubts": ["In HSE06 the program warned of a possible lower state, with a gap or unpaired spins, though true metals can get that warning too. None was searched for.", "Its lattice has imaginary harmonic phonons at 295 K in r²SCAN, PBEsol and RPBE, of up to 7.2i meV. Whether the real crystal keeps this structure wasn't calculated. In PBEsol the program warned that its phonons hadn't converged with their meshes."]}, "run_times": ["r²SCAN relaxation of the crystal, with a search for lower electronic states, in our DFT code (4 atoms): 38 s on 32 vCPUs (AMD EPYC).", "r²SCAN Fermi sheets at 295 K, with their orbits in a magnetic field, in our DFT code (4 atoms): 366 s on 16 vCPUs (Intel Xeon).", "r²SCAN Fermi sheets at 0 K, with their orbits in a magnetic field, in our DFT code, 2 runs (4 atoms): 9 to 22 s each on 16 vCPUs (AMD EPYC, Intel Xeon).", "PBEsol Fermi sheets at 295 K, with their orbits in a magnetic field, in our DFT code (4 atoms): 159 s on 16 vCPUs (Intel Xeon).", "LAK Fermi sheets at 295 K, with their orbits in a magnetic field, in our DFT code (4 atoms): 86 s on 16 vCPUs (Intel Xeon).", "HSE06 Fermi sheets at 295 K, with their orbits in a magnetic field, in our DFT code (4 atoms): 146 s on 16 vCPUs (Intel Xeon).", "r²SCAN phonons and their Hall coefficient, in our DFT code (4 atoms): 800 s on 32 vCPUs (Intel Xeon).", "PBEsol relaxation of the crystal, with a search for lower electronic states, in our DFT code (4 atoms): 37 s on 32 vCPUs (AMD EPYC).", "PBEsol phonons and their Hall coefficient, in our DFT code (4 atoms): 575 s on 32 vCPUs (Intel Xeon).", "RPBE relaxation of the crystal, with a search for lower electronic states, in our DFT code (4 atoms): 39 s on 32 vCPUs (AMD EPYC).", "RPBE phonons and their Hall coefficient, in our DFT code (4 atoms): 479 s on 32 vCPUs (Intel Xeon)."]}